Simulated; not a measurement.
{"formula": "Zr12ZnAl3", "space_group": "P4/mmm", "property": "Bader charges", "method": {"name": "r²SCAN, with Bader's analysis of the density", "program": "our DFT code", "known_error": "In our tests on over 100 crystals, our DFT code's and VASP's mean charges of an element differed by 0.01 e in the median, and by about 0.3 e at most, in perchlorates, where our DFT code's match a calculation with all the electrons."}, "notes": ["A Bader charge is not an oxidation state: in a salt it's usually smaller, and in an alloy it also counts how the atoms share the space.", "Our own script averages the atoms' charges, and gives any maximum of the density on a bond between two like atoms of a non-metal or metalloid to those atoms.", "Electrons between the atoms, as in an electride, count as an atom's unless the density has a maximum there."], "structure": {"cell": {"a": 4.37, "c": 17.457}, "sites": [["Zr", "1a", 0, 0, 0], ["Zr", "1b", 0, 0, 0.5], ["Zr", "2g", 0, 0, 0.2489], ["Zr", "4i", 0, 0.5, 0.1243], ["Zr", "4i", 0, 0.5, 0.3747], ["Zn", "1c", 0.5, 0.5, 0], ["Al", "1d", 0.5, 0.5, 0.5], ["Al", "2h", 0.5, 0.5, 0.2483]], "relaxed_in": "r²SCAN", "starting_structure": "a calculated one from the Alexandria database"}, "values": {"mean_charges_e": {"Zr": 0.43, "Zn": -1.37, "Al": -1.27}, "mean_basin_volumes_Å3": {"Zr": 19.8, "Zn": 23.0, "Al": 24.3}}, "ground_state": {"method": "r²SCAN", "program": "our DFT code", "energy_above_hull_meV_per_atom": 6, "magnetic_order": "none"}, "run_times": {"this_property": ["Our DFT code, r²SCAN single point with Bader charges (16 atoms, 676 k-points): 21 s on 16 vCPUs (AMD EPYC)."]}}